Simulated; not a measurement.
{"formula": "LiCdAs", "space_group": "F-43m", "property": "spin–orbit splittings at the band edges", "method": {"name": "r²SCAN with spin–orbit coupling", "program": "dft", "known_error": "In our tests on 11 semiconductors with no atom heavier than tellurium, r²SCAN's split-off energies were typically 5% under the measured ones (in Carrier and Wei, arXiv:cond-mat/0403409), while its gaps are usually too narrow, and its spin splittings have had only one test against measurement (Sakano et al., arXiv:1205.3005)."}, "notes": ["The bands, and so the gap, were made self-consistent with spin–orbit coupling, with no atom moved."], "caution": "The crystal's structure or ground state is in some doubt; see the notes after the results.", "values": {"r²SCAN_gap_without_the_coupling_eV": 0.44, "r²SCAN_gap_with_the_coupling_eV": 0.35, "valence_top_at": "Γ", "conduction_bottom_at": "Γ", "valence_split_off_energy_eV": 0.26, "valence_spin_splitting_meV": 0, "conduction_spin_splitting_meV": 0, "conduction_spin_splitting_coefficient_α_eV_Å": "under 0.05"}, "structure": {"cell": {"a": 6.278}, "sites": [["Li", "4a", 0, 0, 0], ["Cd", "4b", 0.5, 0.5, 0.5], ["As", "4c", 0.25, 0.25, 0.25]], "relaxed_in": "r²SCAN", "starting_structure": "a calculated one from the Materials Project"}, "ground_state": {"method": "r²SCAN", "program": "dft", "energy_above_hull_meV_per_atom": 0, "magnetic_order": "none"}, "notes_on_the_results": {"notes": ["Without the coupling, the valence edge at Γ is a threefold level. With it, the edge there is fourfold, counting spins, and a twofold level lies 259 meV lower, which is the split-off energy.", "Without the coupling, the conduction edge isn't a threefold level that lies clear of the other bands, so it gets no split-off energy.", "Spins at the valence edge: the band's two branches lie within 1 meV of each other. At Γ the level is fourfold, or nearly, so no one linear coefficient describes it.", "Spins at the conduction edge: the band's two branches lie within 1 meV of each other. Near Γ they have no splitting that is linear in k, or one with a coefficient under 0.05 eV Å.", "The remaining notes are on the crystal's structure and ground state.", "Learned potentials relaxed some other structures of this formula and put them higher, and DFT didn't calculate them, so one may still be lower.", "In r²SCAN, a gap as narrow as this crystal's is often half the real one, or less."]}, "run_times": {"this_property": ["r²SCAN+SOC single point with band energies (3 atoms, 6×6×6 k-mesh, with a search for the band edges over many further k-points): 9 s on 4 vCPUs (AMD EPYC)."]}}